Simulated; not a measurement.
{"formula": "Ca2ZrSnO6", "space_group": "R3", "property": "band gap under pressure", "method": {"name": "r²SCAN, from cells of slightly less and more volume with the shape and atoms relaxed, at 0 K", "program": "dft", "known_error": "In our tests of r²SCAN on nine mostly stiff crystals without moments, the gap's dE/d ln V was on average 1.0 eV from the measured one and its dE/dP 7 meV per GPa, though a soft crystal's error per GPa can be many times that."}, "notes": ["The slopes leave out spin–orbit coupling, which can change them.", "The remaining notes are on the crystal's structure and ground state.", "The gap in r²SCAN is typically 20 to 30% too narrow, by our tests."], "values": {"gap_slope_with_pressure_meV_per_GPa": 45.8, "gap_slope_with_log_volume_eV": -7.16, "least_direct_gap_slope_with_log_volume_eV": -7.37, "hydrostatic_bulk_modulus_GPa": 156}, "structure": {"cell": {"a": 5.631, "c": 14.148}, "sites": [["Ca", "3a", 0, 0, 0], ["Ca", "3a", 0, 0, 0.4991], ["Zr", "3a", 0, 0, 0.2274], ["Sn", "3a", 0, 0, 0.7259], ["O", "9b", 0.0771, 0.344, 0.799], ["O", "9b", 0.0805, 0.732, 0.3002]], "relaxed_in": "r²SCAN", "starting_structure": "a calculated one from the Alexandria database"}, "ground_state": {"method": "r²SCAN", "program": "dft", "energy_above_hull_meV_per_atom": 21, "band_gap_eV": 4.91, "band_gap_with_spin_orbit_eV": 4.91, "magnetic_order": "none"}, "notes_on_the_results": {"notes": ["With 2% less and more volume (steps of 0.02 in ln V), and the shape and atoms relaxed, the pressure changes by +3.26 and −3.00 GPa, which is a bulk modulus of 156 GPa. Each 1% of volume changes a by 0.24% and c by 0.52%.", "The r²SCAN gap changes by +141 meV when squeezed and by −146 meV when stretched, so dE/d ln V is −7.16 eV and dE/dP is 45.8 meV per GPa.", "The least direct gap changes by +145 meV when squeezed and by −149 meV when stretched, so its dE/d ln V is −7.37 eV and its dE/dP is 47.1 meV per GPa.", "The remaining notes are on the crystal's structure and ground state.", "The crystal lies 21 meV per atom above another structure of this formula, one from our own calculations in space group P2_1/c."]}, "run_times": {"this_property": ["r²SCAN relaxation in a fixed cell, 5 runs (10 atoms, 7×7×7 k-mesh): from 8 s (1 step) to 15 s (6 steps) on 16 vCPUs (AMD EPYC), summing to 55 s.", "r²SCAN single point with band energies, 3 runs (10 atoms, 4×4×4 k-mesh): from 11 s (bands at 46 k-points) to 13 s (bands at 45 k-points) on 4 vCPUs (AMD EPYC), summing to 36 s.", "Together these used 17 vCPU-minutes."]}}